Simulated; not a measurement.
{"formula": "Ca2FeAlPO3", "space_group": "P4/nmm", "property": "altermagnetism and spin splitting", "method": {"name": "r²SCAN", "program": "dft", "known_error": "Its classing of a given order agreed with a second analysis for all 137 antiferromagnets in our tests, so it is as sure as the calculated order and structure."}, "notes": ["These values belong to the calculated collinear order, which may well not be the real one, and another order would have others.", "In the calculated order, spins are opposed in half of the Fe–Fe pairs at 2.61 Å and in all at 3.69 Å. The real crystal's pattern can be another.", "The remaining notes are on the crystal's structure and ground state.", "In square sheets of Fe in tetrahedra, r²SCAN gives moments that are too large, and often a gap. Real crystals with such sheets are mostly metals, with smaller moments or, as in FeSe and LiFeAs, no magnetic order.", "r²SCAN can give a metal moments that are too large, or that the real one lacks, and can choose the wrong order."], "caution": "The crystal's structure or ground state is in some doubt; see the notes after the results.", "structure": {"origin_choice": 2, "cell": {"a": 3.694, "c": 15}, "sites": [["Ca", "2c", 0.25, 0.25, 0.1929], ["Ca", "2c", 0.25, 0.25, 0.4169], ["Fe", "2a", 0.75, 0.25, 0], ["Al", "2c", 0.25, 0.25, 0.6869], ["P", "2c", 0.25, 0.25, 0.9121], ["O", "2c", 0.25, 0.25, 0.5673], ["O", "4f", 0.75, 0.25, 0.2919]], "relaxed_in": "r²SCAN", "starting_structure": "a calculated one from the Materials Cloud three-dimensional crystals database, as copied in the data set Massive Atomic Diversity"}, "values": {"is_altermagnet": false, "largest_spin_moment_within_a_sphere_μB": 2.26}, "ground_state": {"method": "r²SCAN", "program": "dft", "energy_above_hull_meV_per_atom": 0, "magnetic_order": "antiferromagnetic"}, "notes_on_the_results": {"notes": ["It isn't an altermagnet, since a translation takes one spin's atoms to the other's, which makes the two spins' bands the same at every k-point. None of the orders that were searched is one.", "The remaining notes are on the crystal's structure and ground state.", "In its magnetic order, a distortion strains the crystal by up to 0.3%, which is averaged out in the structure that is given."]}}